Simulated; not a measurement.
{"formula": "Sr2Pd3Sn4Bi", "space_group": "P-4m2", "property": "relaxed structure and formation energy", "method": {"name": "r²SCAN", "program": "our DFT code", "known_error": "On alloys and other crystals with few anions or none in our tests, it missed measured formation enthalpies by 0.05 eV per atom and volumes by 1.5% on average. Its competing phases and elements may have used any of our builds. Put on one zero, their energies agreed within 0.13 meV per atom in nine of ten, but about one magnetic run in fifty ended in another state."}, "notes": ["A learned potential took the relaxation's first steps, and DFT finished it. No distortion of lower symmetry was looked for, except any that an order of spins or orbitals brings, so the crystal may be unstable against one.", "The values with spin–orbit coupling rest on a further run, with no atom moved. All the others leave it out. In our tests on six compounds, our DFT code and VASP differed by 0.01 eV per atom on average in the coupling's effect on the formation energy.", "The hull is built from a list of measured and predicted phases of these elements, in the same method. Most of those were relaxed by a learned potential and then loosely by DFT, which in a few left the potential's cell as it was.", "In our tests the cohesive energies of 22 transition metals missed by 0.4 eV per atom on average, and a compound carries its elements' errors in proportion.", "Without spin–orbit coupling, which lowers free atoms of Tl, Pb, Bi and Po, the cohesive energy is too high.", "The states at the Fermi level are averaged over about 0.1 eV.", "A label such as Pd1 counts that element's sites, in the structure's order.", "Our list of phases has no other structure of this formula, so none was compared.", "r²SCAN puts grey tin, the reference for Sn, about 0.1 eV per atom too far below white tin, the metal (against the real difference in Mehl et al., arXiv:2010.07168). So a metal's formation energy can be about 0.1 eV too high for each Sn atom, as our fit to measured intermetallics also finds, with a wide scatter. That changes its energy above the hull only where elemental Sn is a competing phase."], "values": {"formation_energy_eV_per_atom": -0.584, "energy_above_hull_meV_per_atom": 112, "cohesive_energy_eV_per_atom": 3.71, "band_gap_eV": 0.0, "states_at_fermi_level_per_eV_per_atom": 0.37, "unenhanced_sommerfeld_coefficient_mJ_per_K2_per_mol_of_atoms": 0.88, "density_g_per_cm3": 7.76, "volume_Å3_per_atom": 25.22, "magnetic_order": "none", "formation_energy_with_spin_orbit_eV_per_atom": -0.57, "band_gap_with_spin_orbit_eV": 0.0, "states_at_fermi_level_with_spin_orbit_per_eV_per_atom": 0.37, "dimensions_of_bonding": 3, "is_polar": false, "nearest_neighbours_Å": {"Pd–Sn": 2.61, "Sn–Bi": 2.95, "Sr–Sn": 3.52}, "neighbours": {"Sr": "8 Sn (4 at 3.52 and 4 at 3.60 Å), 6 Pd (4 at 3.54 and 2 at 3.87 Å) and 2 Bi at 3.87 Å", "Pd1": "4 Sn at 2.95 Å, 4 Bi at 3.28 Å and 4 Sr at 3.87 Å", "Pd2": "5 Sn (1 at 2.61 and 4 at 2.72 Å) and 4 Sr at 3.54 Å", "Sn1 and Sn2": "4 Pd at 2.72 Å, 4 Sn at 3.28 Å and 4 Sr at 3.60 Å [distorted cuboctahedron]", "Sn3": "3 Pd (1 at 2.61 and 2 at 2.95 Å), 2 Bi at 2.95 Å and 4 Sr at 3.52 Å", "Bi": "4 Sn at 2.95 Å, 4 Pd at 3.28 Å and 4 Sr at 3.87 Å"}, "lowest_mixture_of_other_formulas": [{"formula": "Sr2Pd3Sn5", "space_group": "Ibam", "share_of_atoms": 0.5, "formation_energy_eV_per_atom": -0.682, "structure_is_from": "OQMD"}, {"formula": "PdSn", "space_group": "Pnma", "share_of_atoms": 0.3, "formation_energy_eV_per_atom": -0.503, "structure_is_from": "the Materials Project"}, {"formula": "SrBi", "space_group": "P-62m", "share_of_atoms": 0.2, "formation_energy_eV_per_atom": -1.019, "structure_is_by_analogy": true}], "energy_above_that_mixture_meV_per_atom": 112}, "structure": {"cell": {"a": 4.642, "c": 11.7}, "sites": [["Sr", "2g", 0, 0.5, 0.265], ["Pd", "1a", 0, 0, 0], ["Pd", "2g", 0, 0.5, 0.621], ["Sn", "1c", 0.5, 0.5, 0.5], ["Sn", "1d", 0, 0, 0.5], ["Sn", "2g", 0, 0.5, 0.844], ["Bi", "1b", 0.5, 0.5, 0]], "relaxed_in": "r²SCAN", "before_relaxation": {"source": "a calculated one from the Alexandria database", "space_group": "P-4m2", "cell": {"a": 4.684, "c": 11.765}, "sites": [["Sr", "2g", 0, 0.5, 0.2647], ["Pd", "1a", 0, 0, 0], ["Pd", "2g", 0, 0.5, 0.6216], ["Sn", "1c", 0.5, 0.5, 0.5], ["Sn", "1d", 0, 0, 0.5], ["Sn", "2g", 0, 0.5, 0.8444], ["Bi", "1b", 0.5, 0.5, 0]]}}, "notes_on_the_results": {"notes": ["The formation energy is relative to fcc Sr (ferromagnetic in r²SCAN, unlike the real metal; the moments lower that metal by about 8 meV per Sr atom), fcc Pd (ferromagnetic in r²SCAN, unlike the real metal; the moments lower that metal by about 10 meV per Pd atom), grey Sn and rhombohedral Bi.", "No lower state came from starting with parallel spins."]}, "run_times": {"relaxation_and_ground_state": ["The learned potential PET-MAD, first guess at the structure, which DFT may not use (10 atoms): 12 s on 4 vCPUs (Intel Xeon).", "Our DFT code, r²SCAN single point, 5 runs (10 atoms): from 28 s (128 k-points, light settings) to 67 s (384 k-points) on 4 vCPUs (Intel Xeon), summing to 3.5 min.", "Our DFT code, r²SCAN relaxation (10 atoms, 144 k-points, 4 steps): 53 s on 4 vCPUs (Intel Xeon).", "Our DFT code, r²SCAN single point with band energies (10 atoms, 196 k-points, bands at 101 k-points): 8 s on 16 vCPUs (AMD EPYC).", "Our DFT code, r²SCAN single point with density of states (10 atoms, 147 k-points, 1,176-point k-mesh for the density of states): 14 s on 16 vCPUs (AMD EPYC).", "Our DFT code, r²SCAN+SOC single point with density of states (10 atoms, 147 k-points, 1,176-point k-mesh for the density of states): 29 s on 16 vCPUs (AMD EPYC).", "Together these used 32 vCPU-minutes."]}}